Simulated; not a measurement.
{"title": "On MgCl₂(10-14), one Mg atom takes 1 CF₃COO in exchange for the surface's halide", "sort": "ligand exchange", "process": "A model of a step in thermal atomic layer etching. Materials and reagents are varied systematically, so this pair needn't be a known or workable etch.", "surface": "MgCl₂(10-14). The reacting atom is one of the top Mg atoms, chosen for its low coordination. It starts with 5 Cl as neighbours, of which no Cl is terminal.", "notation": "Each energy is that of its equation's right side less the left, so it's negative where energy is released. What isn't in square brackets is a gas.", "series": [{"series": "On chlorides, heavier halides and chlorinated surfaces, a metal atom takes 1 CF₃COO in exchange for the surface's halide", "what_changes": "the surface", "here": "MgCl₂(10-14)"}, {"series": "On the (10-14) face of a dichloride of the CdCl₂ type, a metal atom takes 1 CF₃COO in exchange for the surface's halide", "what_changes": "the compound", "here": "MgCl₂"}, {"series": "On MgCl₂(10-14), one Mg atom takes 1 of an anionic ligand in exchange for the surface's halide", "what_changes": "the ligand", "here": "CF₃COO"}, {"series": "On MgCl₂(10-14), one Mg atom takes one CF₃COO after another", "what_changes": "their number", "here": 1}], "method": {"slab": "The slab was cut from the crystal, at r²SCAN+rVV10's lattice, as a stoichiometric and nonpolar one whose ending the learned potential PET-MAD chose. Both its sides were relaxed in r²SCAN+rVV10 before its lowest atoms were held. For this record DFT relaxed all but the 18 held atoms of the slab's 72 (Mg₂₄Cl₄₈), in a periodic cell of 13.03 by 13.03 Å at 113° (1.56 nm²) that is 27.5 Å high.", "dft": "Plane-wave PAW DFT in our DFT code, with a cutoff of 570 eV (around which the plane waves fade out), the Γ point alone, Gaussian smearing of 0.02 eV and a dipole correction. Each gas is one molecule in a box, at the same cutoff. Structures were converged on r²SCAN+rVV10's own forces, to 0.03 eV/Å unless a doubt says otherwise, by our optimiser, in which a learned potential only chooses the next point. Each energy is then a single point with a search for lower electronic states, magnetic ones included. The values in HSE06-D3(BJ), rev-vdW-DF2, RPBE and ωB97M-V are such single points on r²SCAN+rVV10's structures, and not those methods' own minima or saddles. RPBE has no dispersion term, so can put a state that dispersion binds, as it does a large adsorbed molecule, far too high.", "search": "Each changed surface was searched with the potential PET-MAD-S 1.6, learned from r²SCAN without spin, with D3(BJ) added, in 144 to 480 relaxations from random starts, short hot dynamics, ligands placed anew and hops of anions. Only forms in which every ligand is whole and bonded to the reacting atom, and no other metal atom has moved by over 1.6 Å, were counted. Those counts include a deeper search, from new starts and with more moves of anions, for the surface without its Mg atom and 2 Cl. The vacancy was also searched without the limit on moves, which gained 0.1 eV at most. Molecules' shapes and spins were searched with the learned potential OrbMol-v2. DFT relaxed the lowest one or few of each, and its own lowest is given. A lower form may exist.", "crystal": "The bulk crystal is MgCl₂ in the space group R-3m, relaxed in r²SCAN+rVV10, with a 7×7×7 mesh of k-points."}, "known_errors": ["This sort missed our check against the temperatures at which chlorosilanes and TiCl₄ begin to etch fluoride powders, which tests only an order. Over 17 cases, the energy of an atom's whole removal from one flat face in r²SCAN+rVV10 put 28 of 38 like pairs (74%) in the measured order, where the mark was 75% and chance gives 50%. Those cases rest on seven slabs, and no other ligand or sort of surface was tested.", "A search with twice the effort and another seed led DFT to a form of one of the changed surfaces over 0.1 eV lower in 11 of 46 repeated cases (by up to 1.33 eV). Those repeats were made without any deeper search. On halides, slabs with 1.5 to 2.1 times the atoms changed 12 cases' energies by 0.076 eV on average (2.1% of their mean size), and by at most 0.22. VASP, on the same structures and where it found the same total moments, changed 26 cases' energies by 0.035 eV on average (1.3% of their mean size), and by at most 0.18. A finer k-mesh changed 24 cases' energies by 0.007 eV on average (0.2% of their mean size), and by at most 0.08.", "With two or more ligands on the atom, one search alone can miss a far lower form. ", "Molecules and crystals passed our check of the changes between like cases, against measured or tabulated enthalpies, which include the vibrations that these energies lack. r²SCAN+rVV10's mean errors, with their shares of the enthalpies' mean size, were 0.17 eV (5%) for 19 sublimations of halides, 0.10 eV (9%) for 13 gaseous dimers and adducts, 0.31 eV (33%) for 9 gas reactions that each exchange two to four F for Cl (half of it from InF₃ alone) and 0.33 eV (35%) for 4 reactions that form gaseous acetylacetonates. In the first two groups its values mostly lie above the enthalpies. On r²SCAN+rVV10's structures the four shares were 4, 8, 50 and 52% in HSE06-D3(BJ); 11, 10, 39 and 46% in rev-vdW-DF2; 43, 42, 41 and 53% in RPBE; 4, 5, 35 and 24% in ωB97M-V.", "Energies are electronic ones, extrapolated to no smearing, with no zero-point, thermal or entropy terms and no spin–orbit coupling. They hold for this slab and coverage, and the slab's size wasn't varied for this case.", "These are differences between minima. No barrier was calculated, nor any decomposition of the ligands, and each gas is the one written molecule, though some would condense or form larger ones."], "values": [{"quantity": "energy to take up the last ligand from its acid", "definition": "[the starting surface] + CF₃COOH → [the surface with 1 CF₃COO on its Mg atom and 1 Cl fewer] + HCl", "eV": {"r²SCAN+rVV10": -0.23, "HSE06-D3(BJ)": -0.01, "rev-vdW-DF2": -0.11, "ωB97M-V": -0.2}}, {"quantity": "energy for the atom to leave with its ligands", "definition": "[the surface with 1 CF₃COO on its Mg atom and 1 Cl fewer] → [the surface without its Mg atom and 2 Cl] + MgCl(CF₃COO)", "eV": {"r²SCAN+rVV10": 3.38, "HSE06-D3(BJ)": 3.31, "rev-vdW-DF2": 2.95, "RPBE": 1.39, "ωB97M-V": 3.38}, "agreement": "The 4 methods with dispersion agree on the sign, and span 0.43 eV, or 13% of r²SCAN+rVV10's value. RPBE, without dispersion, has the same sign as r²SCAN+rVV10."}, {"quantity": "energy for the atom to leave as its plain halide", "definition": "[the starting surface] → [the surface without its Mg atom and 2 Cl] + MgCl₂", "eV": {"r²SCAN+rVV10": 3.39, "HSE06-D3(BJ)": 3.48, "rev-vdW-DF2": 3.07, "RPBE": 1.98, "ωB97M-V": 3.39}, "agreement": "The 4 methods with dispersion agree on the sign, and span 0.41 eV, or 12% of r²SCAN+rVV10's value. RPBE, without dispersion, has the same sign as r²SCAN+rVV10."}, {"quantity": "energy of the whole removal from this site", "definition": "[the starting surface] + CF₃COOH → [the surface without its Mg atom and 2 Cl] + MgCl(CF₃COO) + HCl", "eV": {"r²SCAN+rVV10": 3.15, "HSE06-D3(BJ)": 3.29, "rev-vdW-DF2": 2.84, "RPBE": 1.84, "ωB97M-V": 3.18}, "agreement": "The 4 methods with dispersion agree on the sign, and span 0.45 eV, or 14% of r²SCAN+rVV10's value. RPBE, without dispersion, has the same sign as r²SCAN+rVV10."}, {"quantity": "energy of the whole removal from the bulk crystal", "definition": "[one Mg atom's share of the bulk crystal] + CF₃COOH → MgCl(CF₃COO) + HCl", "eV": {"r²SCAN+rVV10": 2.47, "HSE06-D3(BJ)": 2.6, "rev-vdW-DF2": 2.19, "RPBE": 1.38, "ωB97M-V": 2.49}, "agreement": "The 4 methods with dispersion agree on the sign, and span 0.41 eV, or 17% of r²SCAN+rVV10's value. RPBE, without dispersion, has the same sign as r²SCAN+rVV10."}], "states": {"about": "All of these are r²SCAN+rVV10's, unless a key names another method. An atom's number is its place in the cell, and a bonded neighbour is any atom within about 1.3 times the sum of the covalent radii. A slab's gap and edges are those of the whole thin slab at its k-points, surface states and underside included, so they aren't the material's own. Where a molecule has no bound empty level, its LUMO is a state of its box. The dipole is the whole cell's, and is positive where its positive end is on top. Numbers differ from state to state. Positions are those of the reacting atom, its ligands and their bonded neighbours, or of the atoms around a vacancy, with the vacuum along +z.", "each": [{"state": "the starting surface", "formula": "Mg₂₄Cl₄₈", "bonded_neighbours_Å": {"Mg24": "Cl66 2.39, Cl61 2.39, Cl48 2.44, Cl58 2.56, Cl59 2.56"}, "bonds_that_tie_it_to_the_surface_Å": {"Mg24": [2.39, 2.39, 2.44, 2.56, 2.56]}, "bader_charges_e": {"Mg24": 1.74}, "gap_eV": {"r²SCAN+rVV10": 6.11, "HSE06-D3(BJ)": 6.69}, "band_edges_from_the_vacuum_eV": {"r²SCAN+rVV10": {"highest_filled": -7.84, "lowest_empty": -1.73}, "HSE06-D3(BJ)": {"highest_filled": -8.43, "lowest_empty": -1.74}}, "dipole_e_Å": 0.01, "positions_Å": "Mg24 9.83 1.74 13.87; Cl48 9.98 1.96 11.45; Cl58 9.31 4.24 13.98; Cl59 12.34 2.24 13.98; Cl61 10.53 -0.49 14.39; Cl66 7.51 1.51 14.39"}, {"state": "the surface with 1 CF₃COO on its Mg atom and 1 Cl fewer", "formula": "Mg₂₄C₂O₂Cl₄₇F₃", "other_starts_relaxed_by_dft_lie_higher_by_eV": [0.0, 0.1, 0.14], "bonded_neighbours_Å": {"Mg24": "O78 2.23, F75 2.35, Cl65 2.37, Cl60 2.41, Cl48 2.45, Cl58 2.54"}, "bonds_that_tie_it_to_the_surface_Å": {"Mg24": [2.37, 2.41, 2.45, 2.54]}, "ligands'_bonds_to_metal_atoms_Å": ["CF₃COO: O72–Mg15 2.03, F75–Mg24 2.35, O78–Mg20 2.11, O78–Mg24 2.23"], "rise_from_its_starting_place_Å": 0.05, "bader_charges_e": {"Mg24": 1.75, "O72": -1.29, "O78": -1.38, "sum over the ligands": -0.95}, "gap_eV": {"r²SCAN+rVV10": 4.78, "HSE06-D3(BJ)": 5.87}, "band_edges_from_the_vacuum_eV": {"r²SCAN+rVV10": {"highest_filled": -7.81, "lowest_empty": -3.03}, "HSE06-D3(BJ)": {"highest_filled": -8.41, "lowest_empty": -2.54}}, "dipole_e_Å": 0.03, "positions_Å": "Mg15 13.15 -0.30 14.12; Mg20 12.41 2.47 11.64; Mg24 9.81 1.93 13.92; Cl48 9.95 1.99 11.48; Cl58 9.20 4.39 13.90; Cl60 10.74 -0.23 14.42; Cl65 7.52 1.56 14.40; O72 13.31 1.49 15.05; C73 12.48 2.36 14.80; C74 11.85 3.12 15.99; F75 10.54 2.64 16.04; F76 12.41 2.84 17.15; F77 11.78 4.43 15.83; O78 11.92 2.61 13.68"}, {"state": "CF₃COOH", "formula": "C₂HO₂F₃", "bonded_neighbours_Å": {"H1": "O2 0.97"}, "bader_charges_e": {"H1": 0.61, "O8": -1.18}}, {"state": "HCl", "formula": "HCl", "bonded_neighbours_Å": {"H1": "Cl2 1.28"}, "bader_charges_e": {"H1": 0.29, "Cl2": -0.29}}, {"state": "the surface without its Mg atom and 2 Cl", "formula": "Mg₂₃Cl₄₆", "bonded_neighbours_Å": {"Cl46": "Mg20 2.39, Mg17 2.39", "Cl63": "Mg23 2.30, Mg17 2.50", "Cl57": "Mg15 2.29, Mg20 2.50", "Mg17": "Cl46 2.39, Cl63 2.50, Cl49 2.51, Cl56 2.58, Cl44 2.59, Cl32 2.61", "Mg23": "Cl63 2.30, Cl62 2.34, Cl56 2.39, Cl54 2.40", "Mg15": "Cl57 2.29, Cl59 2.34, Cl47 2.39, Cl58 2.40", "Cl56": "Mg23 2.39, Mg14 2.50, Mg17 2.58", "Mg14": "Cl44 2.46, Cl31 2.47, Cl40 2.47, Cl56 2.50, Cl41 2.53, Cl54 2.54"}, "gap_eV": {"r²SCAN+rVV10": 5.61, "HSE06-D3(BJ)": 6.21}, "dipole_e_Å": 0.23, "positions_Å": "Mg14 6.40 6.47 11.41; Mg15 13.34 -0.01 13.90; Mg17 9.42 4.27 11.63; Mg23 6.79 4.21 13.86; Cl46 9.98 1.95 11.47; Cl56 6.86 4.01 11.48; Cl57 12.39 2.07 14.11; Cl63 9.07 4.16 14.10"}, {"state": "MgCl(CF₃COO)", "formula": "MgC₂O₂ClF₃", "bonded_neighbours_Å": {"Mg1": "O3 2.01, O9 2.02, Cl2 2.17, C4 2.29"}, "bader_charges_e": {"Mg1": 1.74, "Cl2": -0.86, "O3": -1.29, "O9": -1.29}, "homo_lumo_gap_eV": {"r²SCAN+rVV10": 5.18, "HSE06-D3(BJ)": 6.26}, "positions_Å": "Mg1 7.37 10.14 7.45; Cl2 6.07 11.52 6.39; O3 8.78 8.71 7.32; C4 8.73 8.68 8.58; C5 9.68 7.70 9.31; F6 9.55 6.48 8.80; F7 9.42 7.66 10.61; F8 10.94 8.11 9.14; O9 7.96 9.42 9.24"}, {"state": "MgCl₂", "formula": "MgCl₂", "bonded_neighbours_Å": {"Mg1": "Cl3 2.17, Cl2 2.17"}, "bader_charges_e": {"Mg1": 1.7, "Cl3": -0.85}}]}, "run_times": ["r²SCAN+rVV10 relaxation in our DFT code, with the learned potential PET-MAD choosing the steps, 7 runs (69 to 78 atoms): 32 to 72 s each on 16 vCPUs (AMD EPYC, Intel Xeon).", "r²SCAN+rVV10 single point in our DFT code, with a search for lower electronic states, 7 runs (69 to 78 atoms): 41 to 211 s each on 16 vCPUs (AMD EPYC, AMD EPYC 9755, Intel Xeon, Intel Xeon Platinum 8259CL).", "search for low forms with the learned potential PET-MAD and D3(BJ), 5 runs (69 to 78 atoms): 631 to 1,214 s each on 16 vCPUs (AMD EPYC, Intel Xeon).", "search for low forms with the learned potential PET-MAD and D3(BJ) (72 atoms): 711 s on 32 vCPUs (AMD EPYC).", "rev-vdW-DF2 single point in our DFT code, with a search for lower electronic states, 4 runs (69 to 78 atoms): 30 to 94 s each on 16 vCPUs (AMD EPYC, Intel Xeon).", "RPBE single point in our DFT code, with a search for lower electronic states, 4 runs (69 to 78 atoms): 20 to 107 s each on 16 vCPUs (AMD EPYC, Intel Xeon Platinum 8259CL).", "HSE06-D3(BJ) single point in our DFT code, with a search for lower electronic states, 3 runs (69 to 72 atoms): 12 to 16 s each on one H200.", "ωB97M-V single point in our DFT code, with a search for lower electronic states, 3 runs (69 to 72 atoms): 26 to 29 s each on one H200.", "HSE06-D3(BJ) single point in our DFT code, with a search for lower electronic states (78 atoms): 17 s on one H100.", "ωB97M-V single point in our DFT code, with a search for lower electronic states (78 atoms): 31 s on one H100.", "search for a molecule's low forms with the learned potential OrbMol-v2, 4 runs (2 to 9 atoms): 8 to 22 s each on 8 vCPUs (AMD EPYC).", "r²SCAN+rVV10 relaxation of a molecule in our DFT code, with the learned potential OrbMol-v2 choosing the steps, 4 runs (2 to 9 atoms): 13 to 29 s each on 16 vCPUs (AMD EPYC).", "r²SCAN+rVV10 single point of a molecule in our DFT code, with a search for lower electronic states, 4 runs (2 to 9 atoms): 36 to 71 s each on 8 vCPUs (AMD EPYC).", "rev-vdW-DF2 single point of a molecule in our DFT code, with a search for lower electronic states, 4 runs (2 to 9 atoms): 21 to 64 s each on 8 vCPUs (AMD EPYC).", "RPBE single point of a molecule in our DFT code, with a search for lower electronic states, 4 runs (2 to 9 atoms): 9 to 38 s each on 8 vCPUs (AMD EPYC).", "HSE06-D3(BJ) single point of a molecule in our DFT code, with a search for lower electronic states (8 atoms): 15 s on one H200.", "ωB97M-V single point of a molecule in our DFT code, with a search for lower electronic states (8 atoms): 19 s on one H200.", "HSE06-D3(BJ) single point of a molecule in our DFT code, with a search for lower electronic states, 2 runs (2 to 3 atoms): 17 to 25 s each on 8 vCPUs (AMD EPYC).", "ωB97M-V single point of a molecule in our DFT code, with a search for lower electronic states, 2 runs (2 to 3 atoms): 52 to 60 s each on 8 vCPUs (AMD EPYC).", "HSE06-D3(BJ) single point of a molecule in our DFT code, with a search for lower electronic states (9 atoms): 10 s on one H100.", "ωB97M-V single point of a molecule in our DFT code, with a search for lower electronic states (9 atoms): 16 s on one H100.", "r²SCAN+rVV10 single point of the bulk crystal in our DFT code, with a search for lower electronic states (3 atoms): 4 s on 16 vCPUs (AMD EPYC).", "rev-vdW-DF2 single point of the bulk crystal in our DFT code, with a search for lower electronic states (3 atoms): 4 s on 16 vCPUs (AMD EPYC).", "RPBE single point of the bulk crystal in our DFT code, with a search for lower electronic states (3 atoms): 4 s on 16 vCPUs (AMD EPYC).", "HSE06-D3(BJ) single point of the bulk crystal in our DFT code, with a search for lower electronic states (3 atoms): 69 s on 16 vCPUs (AMD EPYC).", "ωB97M-V single point of the bulk crystal in our DFT code, with a search for lower electronic states (3 atoms): 16 s on one H200."]}